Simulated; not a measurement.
{"formula": "Ca3Si3O8(OH)2", "space_group": "P-1", "property": "Seebeck coefficient against doping and temperature", "of": {"carriers": "electrons"}, "method": {"name": "Boltzmann equation at a constant relaxation time, on r²SCAN's bands with spin–orbit coupling", "program": "The DFT code and BoltzTraP2 26.3.1", "known_error": "In our only tests with gaps over 1 eV in r²SCAN, on three oxides and TiCoSb, whose gaps reach 2.2 eV, it fell short of all 14 measured coefficients, typically by a third. Our checks add no k-points between the lines that a note describes, so a value can occasionally be off by several times what they show, above all where many bands cross near an edge, as in a supercell."}, "notes": ["Each mass is that of one parabolic band with as many electrons and the same conductivity or Seebeck coefficient.", "The values without an axis are for grains of all orientations side by side. In so low a symmetry the axes are the conductivity's principal ones, which are found anew at each doping and temperature.", "While one sign of carrier conducts, the coefficient depends on how the relaxation time changes with energy, and not on its length. The second set of values has scattering in proportion to the density of states, which in doped crystals missed measurements by more, nearly always falling short, and sometimes had the wrong sign.", "The highest power factor is sought among the dopings of 10¹⁷ to 10²¹ per cm³ that give the coefficient the carriers' own sign, and leave the Fermi level within 0.5 eV of the gap.", "Doping only moves the Fermi level in the static crystal's bands, which is crude at 10²¹ per cm³. Phonon drag and polarons are left out, and whether the crystal can be so doped or so heated isn't calculated.", "The remaining notes are on the crystal's structure and ground state.", "The gap in r²SCAN is typically 20 to 30% too narrow, by our tests."], "caution": "Some of these results are doubtful; see the notes after them.", "values": {"net_doping_per_cm3": [1e+18, 1e+19, 1e+20, 1e+21], "seebeck_coefficient_microvolt_per_K": {"300 K": [-401, -210, -67, null], "600 K": [-491, -295, -122, null], "900 K": [-544, -347, -164, null]}, "seebeck_coefficient_with_scattering_by_density_of_states_microvolt_per_K": {"300 K": [-356, -169, -43, null], "600 K": [-443, -249, -85, null], "900 K": [-494, -298, -120, null]}, "seebeck_coefficient_by_axis_microvolt_per_K": {"best conducting": {"300 K": [-401, -210, -67, null], "600 K": [-491, -295, -122, null], "900 K": [-544, -347, -163, null]}, "second": {"300 K": [-400, -210, -67, null], "600 K": [-491, -295, -122, null], "900 K": [-544, -348, -164, null]}, "third": {"300 K": [-401, -210, -67, null], "600 K": [-491, -295, -122, null], "900 K": [-544, -347, -163, null]}}, "conductivity_over_relaxation_time_1e18_per_ohm_m_s": {"300 K": [0.057, 0.57, 5.4, null], "600 K": [0.055, 0.55, 5.3, null], "900 K": [0.054, 0.53, 5.2, null]}, "conductivity_over_relaxation_time_by_axis_1e18_per_ohm_m_s": {"best conducting": {"300 K": [0.059, 0.59, 5.6, null], "600 K": [0.057, 0.57, 5.5, null], "900 K": [0.056, 0.55, 5.4, null]}, "second": {"300 K": [0.057, 0.57, 5.4, null], "600 K": [0.055, 0.55, 5.3, null], "900 K": [0.054, 0.53, 5.2, null]}, "third": {"300 K": [0.055, 0.55, 5.2, null], "600 K": [0.053, 0.53, 5.1, null], "900 K": [0.052, 0.52, 5.0, null]}}, "fermi_level_above_the_conduction_band_bottom_eV": {"300 K": [-0.05, 0.01, 0.15, null], "600 K": [-0.17, -0.04, 0.14, null], "900 K": [-0.3, -0.11, 0.11, null]}, "conductivity_mass_in_electron_masses": {"300 K": [0.49, 0.5, 0.52, null], "600 K": [0.51, 0.51, 0.53, null], "900 K": [0.53, 0.53, 0.54, null]}, "seebeck_mass_in_electron_masses": {"300 K": [0.49, 0.49, 0.49, null], "600 K": [0.49, 0.49, 0.5, null], "900 K": [0.49, 0.49, 0.5, null]}, "highest_power_factor_over_relaxation_time_1e10_W_per_m_K2_s": {"300 K": 2.9, "600 K": 8.0, "900 K": 14}, "doping_at_that_power_factor_per_cm3": {"300 K": 3e+19, "600 K": 8e+19, "900 K": 1e+20}, "seebeck_coefficient_at_that_power_factor_microvolt_per_K": {"300 K": -130, "600 K": -134, "900 K": -137}, "gap_of_these_bands_eV": 5.53}, "structure": {"cell": {"a": 6.805, "b": 6.953, "c": 9.473, "alpha": 95.74, "beta": 108.68, "gamma": 95}, "sites": [["Ca", "2i", 0.1825, 0.2792, 0.3446], ["Ca", "2i", 0.2427, 0.096, 0.6801], ["Ca", "2i", 0.2676, 0.847, 0.0082], ["H", "2i", 0.0211, 0.4006, 0.6538], ["H", "2i", 0.0862, 0.4694, 0.8796], ["Si", "2i", 0.2705, 0.8023, 0.3759], ["Si", "2i", 0.2762, 0.304, 0.0489], ["Si", "2i", 0.3289, 0.6239, 0.661], ["O", "2i", 0.089, 0.1919, 0.0884], ["O", "2i", 0.0899, 0.6079, 0.2947], ["O", "2i", 0.1477, 0.9748, 0.4193], ["O", "2i", 0.1972, 0.7697, 0.7254], ["O", "2i", 0.2061, 0.4079, 0.5926], ["O", "2i", 0.2118, 0.5008, 0.9693], ["O", "2i", 0.3661, 0.1594, 0.9481], ["O", "2i", 0.4015, 0.8559, 0.2706], ["O", "2i", 0.4136, 0.7212, 0.5323], ["O", "2i", 0.4466, 0.3949, 0.2136]], "relaxed_in": "r²SCAN", "starting_structure": "a measured one from the Crystallography Open Database"}, "ground_state": {"method": "r²SCAN", "program": "dft", "energy_above_hull_meV_per_atom": 0, "magnetic_order": "none"}, "notes_on_the_results": {"notes": ["The bands have a gap of 5.53 eV, against a gap of 5.53 eV without spin–orbit coupling.", "Within 0.3 eV of their bottom, the conduction bands have minima at Γ (one valley).", "The sums count the calculated bands' states within 1.2 eV of the band edges, with BoltzTraP2's limit on the Fermi function's argument (fd._FD_XMAX) set to 60. For the second set, our script finds the mean squared velocity at each energy in bins of 0.005 meV, on up to eight randomly shifted k-meshes.", "BoltzTraP2 interpolated the bands from 1,188 k-points that symmetry leaves distinct, and misses further points near the edges by about 1 meV. The crystal's lattice planes lie up to 8.9 Å apart, so each k-point near a band edge was put on a line of 16 across the zone, at right angles to those planes. As a check, the sums were repeated with lines of half as many, and with a Fourier series that is smoother from one line to the next, each time with other random shifts. That changes the given tables of Seebeck coefficients and conductivities by 1% or less, with a coefficient's size taken as at least 86 μV/K and at most 500.", "A null Seebeck coefficient at one doping is where the Fermi level would lie over 0.5 eV beyond the gap, which wasn't calculated."]}, "run_times": {"this_property": ["r²SCAN+SOC single point with band energies, 3 runs (36 atoms, 24 k-points): from 43 s (bands at 53 k-points) to 86 s (bands at 111 k-points) on 16 vCPUs (AMD EPYC), summing to 3.0 min.", "r²SCAN+SOC single point with band energies, 6 runs (36 atoms, 24 k-points): from 5.0 min (bands at 169 k-points) to 12 min (bands at 170 k-points) on 16 vCPUs (Intel Xeon), summing to 51 min.", "BoltzTraP2, band interpolation and Boltzmann transport, 3 runs (36 atoms, 18 bands): from 20 s (596 irreducible k-points) to 24 s (1,188 irreducible k-points) on 4 vCPUs, summing to 66 s.", "BoltzTraP2, band interpolation and search for valleys (36 atoms, 18 bands, 176 irreducible k-points): 2 s on 4 vCPUs (Intel Xeon).", "Together these used 15 vCPU-hours."]}}